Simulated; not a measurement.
{"formula": "CoSb2O6", "space_group": "P4_2/mnm", "property": "sound speeds, the Debye temperature, and rough estimates of the thermal conductivity", "method": {"name": "Christoffel's equation for sound, starting from the crystal as relaxed in vdW-DF3-opt2", "program": "VASP 6.6.1", "in_general": "The elastic constants, from strained cells in the ground state's own method, give the speeds and the Debye temperature. Cahill's model gives the conductivity of a glass, and Slack's formula a rough one for the crystal, with no scattering calculated and the anharmonicity guessed from Poisson's ratio. In our test on 51 measured crystals, with r²SCAN's elastic constants, Slack's was typically off by a factor of 2.6, either way. The ground state's own program gives the stresses. Our own scripts fit the elastic constants to them, and apply the published formulas.", "caveats": ["The ground state's runs didn't search the filling of the open d or f shell, so a state of lower energy, perhaps with a gap, may have been missed."]}, "values": {"longitudinal_sound_speed_of_a_polycrystal_in_km/s": null, "shear_sound_speed_of_a_polycrystal_in_km/s": null, "Debye_mean_of_the_sound_speeds_in_km/s": null, "highest_sound_speed_in_any_direction_in_km/s": null, "lowest_sound_speed_in_any_direction_in_km/s": null, "acoustic_impedance_of_a_polycrystal_in_MRayl": null, "Debye_temperature_from_the_elastic_constants_in_K": null, "least_lattice_thermal_conductivity_at_300_K_by_Cahill's_model_in_W/(m_K)": null, "lattice_thermal_conductivity_at_300_K_by_Slack's_formula_in_W/(m_K)": null}, "structure": {"cell": {"a": 4.68, "c": 9.453}, "sites": [["Co", "2a", 0, 0, 0], ["Sb", "4e", 0, 0, 0.3327], ["O", "4f", 0.305, 0.305, 0], ["O", "8j", 0.3048, 0.3048, 0.3311]], "relaxed_in": "vdW-DF3-opt2", "starting_structure": "a measured one from the Crystallography Open Database"}, "notes_on_the_results": {"notes": ["Sound, from the elastic constants by VASP's vdW-DF3-opt2: not settled, since a strained cell's calculation failed."]}, "run_times": {"this_calculation": ["The learned potential PET-OMat, finite-difference Hessian to precondition DFT's relaxation, 4 runs (36 atoms): 11 to 14 s each on 4 vCPUs (Intel Xeon), summing to 47 s.", "VASP, vdW-DF3-opt2 relaxation in a fixed cell for the elastic constants, 3 runs (36 atoms, 432 k-points, spin-polarised): from 6.5 h (5 steps) to 8.9 h (6 steps) on 32 vCPUs, summing to 23 h.", "VASP, vdW-DF3-opt2 relaxation in a fixed cell for the elastic constants, unfinished (36 atoms, 432 k-points, spin-polarised): 10 h on 32 vCPUs (AMD EPYC).", "Together these used 1064 vCPU-hours."]}}